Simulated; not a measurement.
{"formula": "Hf8C3N3S2", "space_group": "P-3m1", "property": "orbital make-up of the electronic states", "method": {"name": "r²SCAN, with Löwdin's projections of the states", "program": "our DFT code", "known_error": "In our tests on 61 crystals, our DFT code and VASP agreed within 0.05 eV on a centre and 1 point on a share nine times in ten, but another choice of orbitals often changes a share by 10 to 60% of itself, and typically moves a centre by 0.1 eV, or by 0.3 for an early metal's d and 0.7 for a metal's p."}, "notes": ["Our DFT code projects the states on free atoms' orbitals, made orthogonal by Löwdin's method, and our own script averages over energy, so counts and shares are approximate.", "A shell's centre is the mean energy of the middle 80% of its filled states, over all its element's atoms, and its marks are the means around their 10% and 90% points. Its count includes its share of the bonds, so a formally empty shell has one too.", "What a shell has below the lowest energy that is counted, as in the 2s bands of N, O and F, is left out, so its count can be short.", "Energies are from the Fermi level, and states are counted down to −12 eV. A shell may have gaps between its marks, so its centre is a mean and needn't be a level. Weight in a distant band can pull a mark far out, and the centre too.", "Densities of states are of both spins, and are converged to about 5%, except beside narrow peaks and in dips. Those at the Fermi level are averaged over about 0.1 eV, so beside a steep edge they take in its tail.", "The rest of the states lies in shells that aren't named, such as most elements' outer s, or in no orbital, as between the atoms. Most metals' empty p shells aren't projected on, so their neighbours' counts and shares take in part of that weight.", "These states are calculated without spin–orbit coupling, which would split Hf 5d."], "values": {"filled_shells": {"Hf 5d": {"electrons_per_atom": 2.6, "centre_eV": -4.24, "lower_mark_eV": -8.3, "upper_mark_eV": -0.8}, "C 2p": {"electrons_per_atom": 3.3, "centre_eV": -3.86, "lower_mark_eV": -5.7, "upper_mark_eV": -2.5}, "N 2p": {"electrons_per_atom": 4.1, "centre_eV": -5.98, "lower_mark_eV": -7.7, "upper_mark_eV": -4.2}, "S 3p": {"electrons_per_atom": 4.5, "centre_eV": -5.88, "lower_mark_eV": -7.8, "upper_mark_eV": -3.7}}, "states_at_the_fermi_level_per_eV_per_atom": 0.26, "mean_states_per_eV_per_atom_in_ranges_from_the_fermi_level": {"−1.5 to 0 eV": 0.19, "−0.3 to 0 eV": 0.19, "0 to 0.3 eV": 0.35, "0 to 1.5 eV": 0.38}, "shares_at_the_fermi_level_percent": {"Hf 5d": 77, "C 2p": 10, "N 2p": 4, "S 3p": 2, "the rest": 6}, "states_at_the_fermi_level_per_eV_per_atom_of_its_element": {"Hf 5d": 0.41, "C 2p": 0.15, "N 2p": 0.063, "S 3p": 0.05}}, "structure": {"cell": {"a": 3.3, "c": 22.538}, "sites": [["Hf", "2c", 0, 0, 0.1713], ["Hf", "2c", 0, 0, 0.3335], ["Hf", "2d", "1/3", "2/3", 0.0572], ["Hf", "2d", "1/3", "2/3", 0.4409], ["C", "1a", 0, 0, 0], ["C", "2d", "1/3", "2/3", 0.8795], ["N", "1b", 0, 0, 0.5], ["N", "2d", "1/3", "2/3", 0.6112], ["S", "2d", "1/3", "2/3", 0.2539]], "relaxed_in": "r²SCAN", "starting_structure": "a calculated one from the Open Quantum Materials Database"}, "ground_state": {"method": "r²SCAN", "program": "our DFT code", "energy_above_hull_meV_per_atom": 100, "magnetic_order": "none"}, "notes_on_the_results": {"notes": ["Within 1.5 eV of the Fermi level the density of states, per eV and atom and averaged over about 0.1 eV, is highest (0.46) at +0.70 eV. Within 1.5 eV of the Fermi level it is lowest (0.16) at −0.30 eV."]}, "run_times": {"this_property": ["Our DFT code, r²SCAN single point with density of states (16 atoms, 432 k-points, 1,587-point k-mesh for the density of states): 55 s on 16 vCPUs (Intel Xeon)."]}}